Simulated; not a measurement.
{"formula": "LiPbCu2Cl6", "space_group": "C2", "property": "magnetic ground state among collinear orders", "method": {"name": "r²SCAN+U+rVV10 (U = 3 eV on Cu)", "program": "dft", "known_error": "It can choose the wrong order, or give one to a crystal that really has none, and on three antiferromagnets of divalent Cu in our tests, r²SCAN with a U made the strongest coupling 1.3 to 1.9 times the measured one. Its competing phases and elements may have used any of our builds. Put on one zero, their energies agreed within 0.13 meV per atom in nine of ten, but about one magnetic run in fifty ended in another state."}, "notes": ["The moments are spins alone, and a site's is that within a sphere whose radius is about 0.4 of its atom's shortest bond.", "A label such as Cu2 counts that element's sites, in the structure's order.", "The values with spin–orbit coupling rest on a further run, with no atom moved and the spins started along c. All the others leave it out.", "In our tests on five chlorides and bromides, the gap in r²SCAN with a U was up to 1.5 eV too narrow.", "Where Cu is beyond divalent, the gap and the moments can be false: r²SCAN with a U gave both to LaCuO₃, whose films are paramagnetic metals (Wang et al., arXiv:2504.07369, 2025)."], "caution": "Some of these results are doubtful; see the notes after them.", "values": {"magnetic_order": "antiferromagnetic", "kind_of_order_is_decided_in_this_method": false, "net_moment_μB_per_formula_unit": 0.0, "site_moments_μB": {"Cu2": [0.23, -0.23], "Cu1": [0.42, -0.42], "Cl4": [0.06, -0.06], "Cl6": [0.08, -0.08], "Cl5": [0.05, -0.05]}, "with_spin_orbit": {"sizes_of_spin_moments_μB": {"Cu": {"from": 0.23, "to": 0.42}}}, "without_it_on_the_same_k_points": {"sizes_of_spin_moments_μB": {"Cu": {"from": 0.23, "to": 0.42}}}, "list_of_orders": [{"order": "the ground state's order (spins opposed in none of the Cu–Cu pairs at 3.81 Å, all at 5.01 Å and all at 5.51 Å)", "energy_meV_per_magnetic_atom": -0.2}, {"order": "parallel spins", "energy_meV_per_magnetic_atom": 0}, {"order": "spins opposed in none of the Cu–Cu pairs at 3.81 Å, all at 5.01 Å and none at 5.51 Å", "energy_meV_per_magnetic_atom": 0.8}, {"order": "spins opposed in none of the Cu–Cu pairs at 3.81 Å, none at 5.01 Å and half at 5.51 Å", "energy_meV_per_magnetic_atom": 0.9}, {"order": "spins opposed in all of the Cu–Cu pairs at 3.81 Å, none at 5.01 Å and 2/3 at 5.51 Å", "energy_meV_per_magnetic_atom": 27}]}, "structure": {"cell": {"a": 12.998, "b": 10.599, "c": 7.256, "beta": 110.01}, "sites": [["Li", "2a", 0, 0, 0], ["Li", "2b", 0, 0.4294, 0.5], ["Pb", "2a", 0, 0.3673, 0], ["Pb", "2b", 0, 0.0662, 0.5], ["Cu", "4c", 0.1862, 0.7704, 0.4896], ["Cu", "4c", 0.1895, 0.665, 0.9749], ["Cl", "4c", 0.114, 0.151, 0.9095], ["Cl", "4c", 0.1181, 0.2835, 0.4026], ["Cl", "4c", 0.126, 0.4909, 0.7901], ["Cl", "4c", 0.1277, 0.9449, 0.2983], ["Cl", "4c", 0.1519, 0.8303, 0.7602], ["Cl", "4c", 0.1557, 0.6264, 0.2549]], "relaxed_in": "r²SCAN+U+rVV10 (U = 3 eV on Cu)", "starting_structure": "a calculated one from the Alexandria database"}, "ground_state": {"method": "r²SCAN+U+rVV10", "program": "dft", "energy_above_hull_meV_per_atom": 89}, "notes_on_the_results": {"notes": ["By their coarse meshes of k-points, the list's energies can be several meV off.", "The crystal's relaxation began in space group C2/c with 20 atoms in the primitive cell, and didn't keep that symmetry.", "The magnetic order is undecided, since the lowest states are too close to rank with confidence. One of them has a net moment of 1.0 μB per formula unit, and the values are for another. Spins are parallel out to 3.91 Å, and opposed in all of the Cu1–Cu1 pairs at 4.89 Å and in all of the Cu1–Cu2 pairs at 5.02 Å. The spins form alternating (1 1 −2) layers, 1.5 to 1.9 Å apart.", "This is the lowest state found from 18 collinear starts. The list's distances and energies, per Cu, are from rougher runs with fewer k-points, on the structure to which parallel spins first relaxed. With the two compared states relaxed and with the full k-points, this state lies within 0.1 meV per Cu of parallel spins. The list leaves out further states.", "Parallel spins end 3.9 meV per Cu lower from a later start than from their first one, which may come from another structure, other moments or another filling of the orbitals.", "The electrons with a U may settle in several states, and this is the lowest that a search found in this cell."]}}